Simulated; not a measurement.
{"formula": "NaInTe2", "space_group": "I4/mcm", "property": "relaxed structure and ground state", "method": {"name": "PBEsol", "program": "dft", "in_general": "The crystal is relaxed with density functional theory in a plane-wave PAW code, using PBEsol, a GGA functional, with spin. DFT starts from a learned potential's guess (PET-MAD or PET-OMat) where that lies near the starting structure, and from the starting structure too where the guess goes far. A few collinear magnetic orders are tried wherever a moment survives, and the relaxation keeps the starting symmetry unless such an order lowers it. All this is at 0 K, for perfectly ordered crystals, without zero-point energy, spin–orbit coupling, a Hubbard U or long-range dispersion forces.", "caveats": ["Spin–orbit coupling, which is left out, may narrow or close this gap. In our tests on 257 tellurides, pooled over methods from PBE and r²SCAN to hybrids and G₀W₀, it took 0.2 eV off the gap in the median, and up to 0.6."]}, "values": {"volume_Å3_per_atom": 30.08, "density_g_per_cm3": 5.42, "formation_energy_eV_per_atom": -0.559, "band_gap_eV": 0.54, "least_direct_gap_eV": 0.71, "magnetic_order": "none"}, "structure": {"cell": {"a": 8.217, "c": 7.129}, "sites": [["Na", "4a", 0, 0, 0.25], ["In", "4b", 0, 0.5, 0.25], ["Te", "8h", 0.1881, 0.6881, 0]], "relaxed_in": "PBEsol", "starting_structure": "a measured one from the Crystallography Open Database", "before_relaxation": {"space_group": "I4/mcm", "cell": {"a": 8.33, "c": 7.27}, "sites": [["Na", "4a", 0, 0, 0.25], ["In", "4b", 0, 0.5, 0.25], ["Te", "8h", 0.18, 0.68, 0]]}}, "measured": ["Measured at an unlisted temperature: a = 8.330 Å and c = 7.270 Å (Zeitschrift für Naturforschung B 27, 1308, 1972; COD 7222839). The relaxed volume is 4.6% smaller. In the measured cell, the relaxed fractional coordinates put every atom within 0.10 Å of its measured place."], "notes_on_the_results": {"notes": ["Relaxed NaInTe₂: space group I4/mcm, 8 atoms in the primitive cell, 30.08 Å³ per atom, 5.42 g/cm³", "Neighbours: Na has 8 Te at 3.48 Å. In has 4 Te at 2.82 Å [InTe₄ tetrahedron, angles 102 to 114°]. Te has 2 In at 2.82 Å (78° apart) and 4 Na at 3.48 Å. The shortest Na–Na distance is 3.56 Å and In–In 3.56 Å.", "Formation energy: −0.559 eV per atom, from bcc Na (space group Im-3m), tetragonal In (space group I4/mmm) and trigonal Te (space group P3_121).", "Magnetism: no moments survive from a start with parallel spins.", "Band gap (PBEsol): 0.54 eV, indirect, from a point near k = (0.19, 0.19, 0) to the zone-boundary point k = (1, 0, 0). The least direct gap is 0.71 eV, at the zone-boundary point k = (1, 0, 0). Spin–orbit coupling, which is left out, may narrow or close this gap. In our tests on 257 tellurides, pooled over methods from PBE and r²SCAN to hybrids and G₀W₀, it took 0.2 eV off the gap in the median, and up to 0.6. Here k is in the reciprocal axes of the conventional cell."]}, "run_times": {"this_calculation": ["PBEsol single point, 2 runs (8 atoms): 5 s (192 k-points) and 7 s (32 k-points, spin-polarised) on 4 vCPUs (AMD EPYC).", "PBEsol relaxation (8 atoms, 72 k-points, 7 steps): 8 s on 4 vCPUs (AMD EPYC).", "PBEsol single point with band energies, 3 runs (8 atoms, 5×5×5 k-mesh): from 4 s (bands at 8 k-points) to 8 s (bands at 59 k-points) on 4 vCPUs (AMD EPYC), summing to 18 s.", "Together these used 2.5 vCPU-minutes."]}}